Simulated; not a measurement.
{"formula": "Pa2Br5", "space_group": "P2_1/m", "property": "magnetic ground state among collinear orders", "method": {"name": "r²SCAN+rVV10", "program": "dft", "known_error": "On compounds of Ce, Yb and the actinides in our tests, it told rightly whether a magnet has a net moment or is an antiferromagnet in 29 of 41, and gave moments to 30 of 43 that have no magnetic order. Its competing phases and elements may have used any of our builds. Put on one zero, their energies agreed within 0.13 meV per atom in nine of ten, but about one magnetic run in fifty ended in another state."}, "notes": ["The moments are spins alone, and a site's is that within a sphere whose radius is about 0.4 of its atom's shortest bond.", "A label such as Pa1 counts that element's sites, in the structure's order.", "The values with spin–orbit coupling rest on a further run, with no atom moved and the spins started along c. All the others leave it out.", "Few compounds of Pa have been made, so a missing competing phase is likelier than usual.", "A partly filled 5f shell has several states in r²SCAN, and a calculation can end in one that is up to 0.1 eV per atom above the lowest, with another gap and another ranking of the magnetic orders.", "The moments on protactinium are the spins alone, without the orbital moment, which opposes the spin and is usually as large or larger. The real moments on protactinium, and their order, may be quite different, or they may vanish.", "r²SCAN puts the filled 5f levels of protactinium too high and the empty ones too low, so the real gap may be much wider than r²SCAN's, as it was by 1.5 to 2 eV in our tests of three dioxides."], "caution": "Some of these results are doubtful; see the notes after them.", "values": {"magnetic_order": "antiferromagnetic", "kind_of_order_is_decided_in_this_method": true, "net_moment_μB_per_formula_unit": 0.0, "site_moments_μB": {"Pa1": [1.06, -1.06], "Pa2": [1.37, -1.37]}, "with_spin_orbit": {"sizes_of_spin_moments_μB": {"Pa": {"from": 0.98, "to": 1.29}}}, "without_it_on_the_same_k_points": {"sizes_of_spin_moments_μB": {"Pa": {"from": 1.06, "to": 1.37}}}}, "structure": {"cell": {"a": 8.134, "b": 3.771, "c": 13.34, "beta": 92.28}, "sites": [["Pa", "2e", 0.0822, 0.25, 0.1642], ["Pa", "2e", 0.614, 0.25, 0.6591], ["Br", "2e", 0.1219, 0.25, 0.3854], ["Br", "2e", 0.1679, 0.25, 0.7729], ["Br", "2e", 0.4465, 0.25, 0.1773], ["Br", "2e", 0.6442, 0.25, 0.4273], ["Br", "2e", 0.8086, 0.25, 0.9949]], "relaxed_in": "r²SCAN+rVV10", "starting_structure": "a guess, made by putting other elements into another crystal's structure, and relaxing or resizing it with learned potentials"}, "ground_state": {"method": "r²SCAN+rVV10", "program": "dft", "energy_above_hull_meV_per_atom": 65}, "notes_on_the_results": {"notes": ["By their coarse meshes of k-points, the list's energies can be several meV off.", "Spins are parallel out to 3.84 Å, and opposed in all of the Pa1–Pa1 pairs at 4.91 Å and in all of the Pa2–Pa2 pairs at 4.94 Å. The spins form alternating (1 0 −2) layers, 2.4 to 2.8 Å apart.", "This is the lowest state found from 21 collinear starts. The list's distances and energies, per Pa, are from rougher runs with fewer k-points, on the structure relaxed from parallel spins. With the two compared states relaxed and with the full k-points, this state lies 1.3 meV per Pa below parallel spins. The order that is lowest in the list has no final run to set against this one, so the pattern of the opposed spins is in doubt. The list leaves out further states, from −1.1 up."]}}